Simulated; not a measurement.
{"formula": "BaSn5", "space_group": "P6/mmm", "property": "sound speeds, the Debye temperature, and rough estimates of the thermal conductivity", "method": {"name": "Christoffel's equation for sound, starting from the crystal as relaxed in BLYP", "program": "dft", "run_in": "BLYP", "by_quantity": ["Debye temperature, longitudinal speed of sound, transverse speed of sound: BLYP, from the elastic constants"], "in_general": "The elastic constants, from strained cells in the ground state's own method, give the speeds and the Debye temperature. Cahill's model gives the conductivity of a glass, and Slack's formula a rough one for the crystal, with no scattering calculated and the anharmonicity guessed from Poisson's ratio. In our test on 51 measured crystals, with r²SCAN's elastic constants, Slack's was typically off by a factor of 2.6, either way. The ground state's own program gives the stresses. Our own scripts fit the elastic constants to them, and apply the published formulas."}, "caution": "Some of these results are doubtful; see the notes after them.", "structure": {"cell": {"a": 5.603, "c": 7.456}, "sites": [["Ba", "1a", 0, 0, 0], ["Sn", "1b", 0, 0, 0.5], ["Sn", "4h", "1/3", "2/3", 0.2954]], "relaxed_in": "BLYP", "starting_structure": "a calculated one from the Materials Project"}, "values": {"longitudinal_sound_speed_of_a_polycrystal_in_km/s": 2.54, "shear_sound_speed_of_a_polycrystal_in_km/s": 1.12, "Debye_mean_of_the_sound_speeds_in_km/s": 1.17, "highest_sound_speed_in_any_direction_in_km/s": 2.75, "lowest_sound_speed_in_any_direction_in_km/s": 0.7, "acoustic_impedance_of_a_polycrystal_in_MRayl": 15.2, "Debye_temperature_from_the_elastic_constants_in_K": 108, "least_lattice_thermal_conductivity_at_300_K_by_Cahill's_model_in_W/(m_K)": 0.25, "lattice_thermal_conductivity_at_300_K_by_Slack's_formula_in_W/(m_K)": null}, "notes_on_the_results": {"notes": ["Sound, from the elastic constants by the DFT code's BLYP: in a polycrystal 2.54 km/s lengthwise and 1.12 in shear, from a bulk modulus of 28.4 GPa, a shear modulus of 7.6 GPa and a density of 5.99 g/cm³. Its acoustic impedance is 15.2 MRayl.", "The three waves' speeds in km/s are 2.71, 1.36 and 0.70 along a; 2.75, 1.36 and 1.36 along c. Over all directions they range from 0.70 to 2.75.", "Debye temperature: 108 K, from a mean speed of 1.17 km/s, which is over the single crystal's directions and weights the slowest waves most.", "Cahill's model gives 0.25 W/(m K) at 300 K for the conductivity that its lattice would have as a glass, which is roughly the least that it could have.", "In BLYP it is a metal, whose electrons carry and scatter heat, so Slack's estimate is left out.", "A strain moves atoms by up to 0.06 Å, so a constant may depend on the strain's size."]}, "run_times": {"this_calculation": ["BLYP relaxation in a fixed cell for the elastic constants, 5 runs (6 atoms, 1,296 k-points): from 6 s (3 steps) to 2.9 min (13 steps) on 16 vCPUs, summing to 4.1 min.", "BLYP single point for the elastic constants (6 atoms, 1,296 k-points): 15 s on 4 vCPUs (Intel Xeon).", "Together these used 67 vCPU-minutes."]}}